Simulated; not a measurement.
{"formula": "ZnIn2Se4", "space_group": "I-4", "property": "Seebeck coefficient against doping and temperature", "of": {"carriers": "electrons"}, "method": {"name": "Boltzmann equation at a constant relaxation time, on r²SCAN's bands with spin–orbit coupling and without rVV10", "program": "The DFT code and BoltzTraP2 26.3.1"}, "notes": ["BoltzTraP2 interpolated the bands from 156 k-points that symmetry leaves distinct, and misses further points near the edges by about 1 meV.", "Each mass is that of one parabolic band with as many electrons and the same conductivity or Seebeck coefficient.", "The values without an axis are for grains of all orientations side by side.", "While one sign of carrier conducts, the coefficient depends on how the relaxation time changes with energy, and not on its length. The second set of values has scattering in proportion to the density of states, which in doped crystals missed measurements by more, nearly always falling short, and sometimes had the wrong sign.", "The highest power factor is sought among the dopings of 10¹⁷ to 10²¹ per cm³ that give the coefficient the carriers' own sign, and leave the Fermi level within 0.5 eV of the gap.", "Doping only moves the Fermi level in the static crystal's bands, which is crude at 10²¹ per cm³. Phonon drag and polarons are left out, and whether the crystal can be so doped or so heated isn't calculated.", "The remaining notes are on the crystal's structure and ground state.", "The gap in r²SCAN+rVV10 is typically 20 to 30% too narrow, by our tests."], "caution": "Some of these results are doubtful; see the notes after them.", "values": {"net_doping_per_cm3": [1e+18, 1e+19, 1e+20, 1e+21], "seebeck_coefficient_microvolt_per_K": {"300 K": [-252, -94, -26, null], "600 K": [-344, -163, -52, null], "900 K": [-401, -213, -78, null]}, "seebeck_coefficient_with_scattering_by_density_of_states_microvolt_per_K": {"300 K": [-200, -56, -4, null], "600 K": [-285, -109, -11, null], "900 K": [-337, -151, -21, null]}, "seebeck_coefficient_by_axis_microvolt_per_K": {"a": {"300 K": [-252, -94, -26, null], "600 K": [-344, -163, -53, null], "900 K": [-402, -214, -80, null]}, "c": {"300 K": [-252, -93, -25, null], "600 K": [-343, -162, -50, null], "900 K": [-400, -212, -75, null]}}, "conductivity_over_relaxation_time_1e18_per_ohm_m_s": {"300 K": [0.18, 1.6, 11, null], "600 K": [0.16, 1.5, 11, null], "900 K": [0.15, 1.4, 10, null]}, "conductivity_over_relaxation_time_by_axis_1e18_per_ohm_m_s": {"a": {"300 K": [0.19, 1.7, 12, null], "600 K": [0.17, 1.6, 12, null], "900 K": [0.16, 1.5, 11, null]}, "c": {"300 K": [0.15, 1.4, 9.3, null], "600 K": [0.14, 1.3, 9.1, null], "900 K": [0.13, 1.2, 8.7, null]}}, "undoped_seebeck_coefficient_microvolt_per_K": {"900 K": -526}, "undoped_seebeck_coefficient_with_scattering_by_density_of_states_microvolt_per_K": {"900 K": -777}, "undoped_seebeck_coefficient_by_axis_microvolt_per_K": {"a": {"900 K": -536}, "c": {"900 K": -503}}, "undoped_conductivity_over_relaxation_time_1e18_per_ohm_m_s": {"900 K": 0.00089}, "undoped_conductivity_over_relaxation_time_by_axis_1e18_per_ohm_m_s": {"a": {"900 K": 0.00094}, "c": {"900 K": 0.00078}}, "undoped_carriers_of_each_sign_per_cm3": {"900 K": 5000000000000000.0}, "fermi_level_above_the_conduction_band_bottom_eV": {"300 K": [0.0, 0.1, 0.4, null], "600 K": [-0.07, 0.08, 0.39, null], "900 K": [-0.17, 0.03, 0.37, null]}, "conductivity_mass_in_electron_masses": {"300 K": [0.16, 0.17, 0.26, null], "600 K": [0.17, 0.19, 0.26, null], "900 K": [0.19, 0.2, 0.27, null]}, "seebeck_mass_in_electron_masses": {"300 K": [0.15, 0.15, 0.19, null], "600 K": [0.16, 0.16, 0.19, null], "900 K": [0.16, 0.17, 0.2, null]}, "highest_power_factor_over_relaxation_time_1e10_W_per_m_K2_s": {"300 K": 1.5, "600 K": 4.1, "900 K": 7.3}, "doping_at_that_power_factor_per_cm3": {"300 K": 5e+18, "600 K": 2e+19, "900 K": 3e+19}, "seebeck_coefficient_at_that_power_factor_microvolt_per_K": {"300 K": -131, "600 K": -135, "900 K": -137}, "gap_of_these_bands_eV": 1.39}, "structure": {"cell": {"a": 5.702, "c": 11.535}, "sites": [["Zn", "2a", 0, 0, 0], ["In", "2b", 0, 0, 0.5], ["In", "2c", 0, 0.5, 0.25], ["Se", "8g", 0.2153, 0.2635, 0.8685]], "relaxed_in": "r²SCAN+rVV10", "starting_structure": "a measured one from the Crystallography Open Database"}, "ground_state": {"method": "r²SCAN+rVV10", "program": "dft", "energy_above_hull_meV_per_atom": 0, "magnetic_order": "none"}, "notes_on_the_results": {"notes": ["The bands have a gap of 1.39 eV, against a gap of 1.51 eV without spin–orbit coupling.", "Within 0.3 eV of their bottom, the conduction bands have minima at Γ (one valley).", "The undoped values hang on the gap, and the coefficient above all on the assumption that electrons and holes have the same relaxation time. At 900 K they hold only for a perfect crystal, since a real one's defects can outnumber so few carriers. At 300 and 600 K the gap is too wide for the sums to give them.", "A null Seebeck coefficient at one doping is where the Fermi level would lie over 0.5 eV beyond the gap, which wasn't calculated."], "on_the_method": {"known_error": "In our only tests with gaps over 1 eV in r²SCAN, on three oxides and TiCoSb, whose gaps reach 2.2 eV, it fell short of all 14 measured coefficients, typically by a third."}}, "run_times": {"this_property": ["r²SCAN single point, 2 runs (7 atoms): 9 s (4×4×4 k-mesh) and 14 s (200 k-points) on 4 vCPUs (AMD EPYC).", "r²SCAN single point with band energies, 2 runs (7 atoms, 4×4×4 k-mesh): 9 s (bands at 3 k-points) and 18 s (bands at 62 k-points) on 4 vCPUs (AMD EPYC).", "r²SCAN+SOC single point with band energies, 4 runs (7 atoms, 4×4×4 k-mesh): from 13 s (bands at 15 k-points) to 43 s (bands at 59 k-points) on 16 vCPUs (AMD EPYC), summing to 1.7 min.", "BoltzTraP2, band interpolation and Boltzmann transport (7 atoms, 12 bands, 156 irreducible k-points): 17 s on 4 vCPUs (AMD EPYC).", "BoltzTraP2, band interpolation and search for valleys (7 atoms, 12 bands, 156 irreducible k-points): 14 s on 4 vCPUs (AMD EPYC).", "Together these used 33 vCPU-minutes."]}}